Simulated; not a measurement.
{"formula": "Mn6(PO4)4·H2O", "space_group": "Cc", "property": "a calculation that gave no result", "of": {"calculation": "magnetocrystalline anisotropy", "settings": {"functional": "r2SCAN", "self-consistent": false}}, "method": {"name": "magnetocrystalline anisotropy, for the crystal as relaxed in r²SCAN+U (U = 1.7 eV on Mn)", "program": "dft"}, "notes": ["The remaining notes are on the crystal's structure and ground state.", "In our tests on oxides of divalent Mn or Ni, the gap in r²SCAN with a U was mostly too narrow, by up to 1.8 eV.", "r²SCAN+U can choose the wrong magnetic order, or give one to a crystal that really has none."], "structure": {"cell": {"a": 9.342, "b": 17.477, "c": 8.159, "beta": 92.68}, "sites": [["Mn", "4a", 0, 0.084, 0], ["Mn", "4a", 0.03, 0.4147, 0.0354], ["Mn", "4a", 0.2089, 0.1194, 0.3592], ["Mn", "4a", 0.2547, 0.2976, 0.586], ["Mn", "4a", 0.2947, 0.1877, 0.9322], ["Mn", "4a", 0.357, 0.6276, 0.6222], ["H", "4a", 0.527, 0.0771, 0.8873], ["H", "4a", 0.5107, 0.0748, 0.0751], ["P", "4a", 0.0793, 0.2546, 0.2341], ["P", "4a", 0.1769, 0.0506, 0.6697], ["P", "4a", 0.2515, 0.4687, 0.7699], ["P", "4a", 0.4725, 0.2396, 0.2882], ["O", "4a", 0.0589, 0.0835, 0.5496], ["O", "4a", 0.1011, 0.4971, 0.7115], ["O", "4a", 0.1255, 0.1855, 0.1292], ["O", "4a", 0.1369, 0.2587, 0.7881], ["O", "4a", 0.1386, 0.3307, 0.1725], ["O", "4a", 0.1425, 0.2356, 0.4071], ["O", "4a", 0.149, 0.0355, 0.1883], ["O", "4a", 0.1774, 0.0893, 0.8389], ["O", "4a", 0.2333, 0.4256, 0.9327], ["O", "4a", 0.3127, 0.412, 0.6441], ["O", "4a", 0.3175, 0.0657, 0.584], ["O", "4a", 0.3563, 0.464, 0.297], ["O", "4a", 0.407, 0.2531, 0.1134], ["O", "4a", 0.4149, 0.2392, 0.7354], ["O", "4a", 0.4157, 0.3072, 0.3901], ["O", "4a", 0.4249, 0.161, 0.3524], ["O", "4a", 0.4899, 0.1064, 0.9774]], "relaxed_in": "r²SCAN+U (U = 1.7 eV on Mn)", "starting_structure": "a measured one from the Crystallography Open Database"}, "ground_state": {"method": "r²SCAN+U", "program": "dft", "energy_above_hull_meV_per_atom": 0, "magnetic_order": "antiferromagnetic"}, "notes_on_the_results": {"notes": ["The anisotropy is not settled, since the spins' response to spin–orbit coupling comes out unstable. An unstable response may be the method's fault, or the calculated collinear order may be no minimum."]}, "run_times": {"this_calculation": ["r²SCAN single point with force-theorem magnetic anisotropy, stopped by an error, 2 runs (58 atoms, 3×3×3 k-mesh, spin-polarised): 8.1 to 9.2 min each on 16 vCPUs (AMD EPYC).", "r²SCAN single point with force-theorem magnetic anisotropy, stopped by an error (58 atoms, 3×3×3 k-mesh, spin-polarised): 8.2 min on 32 vCPUs (AMD EPYC).", "Together these used 9.0 vCPU-hours."]}}